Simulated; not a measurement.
{"formula": "CrPd12Te3", "space_group": "P4/mmm", "property": "relaxed structure and formation energy", "method": {"name": "r²SCAN", "program": "dft", "known_error": "On magnetic metals in our tests, it missed measured formation enthalpies by 0.08 eV per atom and volumes by 2% on average. Its competing phases and elements may have used any of our builds. Put on one zero, their energies agreed within 0.13 meV per atom in nine of ten, but about one magnetic run in fifty ended in another state."}, "notes": ["A learned potential took the relaxation's first steps, and DFT finished it. No distortion of lower symmetry was looked for, except any that an order of spins or orbitals brings, so the crystal may be unstable against one.", "The values with spin–orbit coupling rest on a further run, with no atom moved and the spins started along c. All the others leave it out.", "The hull is built from a list of measured and predicted phases of these elements, in the same method. Most of those were relaxed by a learned potential and then loosely by DFT, which in a few left the potential's cell as it was.", "In our tests the cohesive energies of 22 transition metals missed by 0.4 eV per atom on average, and a compound carries its elements' errors in proportion.", "The states at the Fermi level are averaged over about 0.1 eV.", "A label such as Pd1 counts that element's sites, in the structure's order.", "Our list of phases has no other structure of this formula, so none was compared.", "r²SCAN can give a metal moments that are too large, or that the real one lacks, and can choose the wrong order."], "values": {"formation_energy_eV_per_atom": -0.159, "energy_above_hull_meV_per_atom": 89, "cohesive_energy_eV_per_atom": 3.88, "band_gap_eV": 0.0, "states_at_fermi_level_per_eV_per_atom": 0.88, "unenhanced_sommerfeld_coefficient_mJ_per_K2_per_mol_of_atoms": 2.08, "density_g_per_cm3": 10.93, "volume_Å3_per_atom": 16.26, "magnetic_order": "antiferromagnetic", "kind_of_order_is_decided_in_this_method": true, "net_moment_μB_per_formula_unit": 0.0, "formation_energy_with_spin_orbit_eV_per_atom": -0.151, "band_gap_with_spin_orbit_eV": 0.0, "states_at_fermi_level_with_spin_orbit_per_eV_per_atom": 0.88, "dimensions_of_bonding": 3, "is_polar": false, "nearest_neighbours_Å": {"Cr–Pd": 2.77, "Pd–Pd": 2.77, "Pd–Te": 2.78}, "neighbours": {"Cr": "12 Pd (8 at 2.77 and 4 at 2.85 Å) [cuboctahedron]", "Pd1": "8 Pd at 2.77 Å and 4 Cr at 2.85 Å [cuboctahedron]", "Pd2 and Pd3": "4 Te at 2.85 to 2.86 Å and 8 Pd at 2.84 to 2.91 Å", "Pd4": "2 Cr at 2.77 Å, 8 Pd (2 at 2.77, 4 at 2.85 and 2 at 2.91 Å) and 2 Te at 2.78 Å", "Pd5": "8 Pd (2 at 2.84, 4 at 2.85 and 2 at 2.86 Å) and 4 Te (2 at 2.86 and 2 at 2.96 Å)", "Te1 and Te2": "12 Pd at 2.78 to 2.96 Å [TePd₁₂ cuboctahedron]"}, "lowest_mixture_of_other_formulas": [{"formula": "Pd5Te", "space_group": "C2/m", "share_of_atoms": 0.482, "formation_energy_eV_per_atom": -0.208, "structure_is_by_analogy": true}, {"formula": "Pd3Te2", "space_group": "R32", "share_of_atoms": 0.268, "formation_energy_eV_per_atom": -0.398, "structure_is_from": "OQMD"}, {"formula": "CrPd3", "space_group": "Pm-3m", "share_of_atoms": 0.25, "formation_energy_eV_per_atom": -0.161, "structure_is_from": "the Materials Project"}], "energy_above_that_mixture_meV_per_atom": 89}, "structure": {"cell": {"a": 4.031, "c": 16.015}, "sites": [["Cr", "1a", 0, 0, 0], ["Pd", "1c", 0.5, 0.5, 0], ["Pd", "1d", 0.5, 0.5, 0.5], ["Pd", "2h", 0.5, 0.5, 0.2489], ["Pd", "4i", 0, 0.5, 0.1182], ["Pd", "4i", 0, 0.5, 0.3737], ["Te", "1b", 0, 0, 0.5], ["Te", "2g", 0, 0, 0.2382]], "relaxed_in": "r²SCAN", "before_relaxation": {"source": "a calculated one from the Alexandria database", "space_group": "P4/mmm", "cell": {"a": 4.055, "c": 16.145}, "sites": [["Cr", "1a", 0, 0, 0], ["Pd", "1c", 0.5, 0.5, 0], ["Pd", "1d", 0.5, 0.5, 0.5], ["Pd", "2h", 0.5, 0.5, 0.2487], ["Pd", "4i", 0, 0.5, 0.1177], ["Pd", "4i", 0, 0.5, 0.3736], ["Te", "1b", 0, 0, 0.5], ["Te", "2g", 0, 0, 0.2383]]}}, "notes_on_the_results": {"notes": ["Through their 4 Te, Pd2, Pd3 and Pd5 each share edges with 12 Pd, and corners with 20 Pd (Pd–Te–Pd 116 to 180°). Through its 2 Te, Pd4 shares edges with 3 Pd, and corners with 16 Pd (Pd–Te–Pd 62 to 177°). That count leaves out Cr.", "The formation energy is relative to antiferromagnetic bcc Cr, fcc Pd (ferromagnetic in r²SCAN, unlike the real metal; the moments lower that metal by about 10 meV per Pd atom) and trigonal Te."]}, "run_times": {"relaxation_and_ground_state": ["The learned potential PET-OMat, first guess at the structure, which DFT may not use (16 atoms): 8 s on 4 vCPUs (Intel Xeon).", "r²SCAN single point (16 atoms, 32 k-points, spin-polarised): 22 s on 4 vCPUs (Intel Xeon).", "r²SCAN single point, 11 runs (spin-polarised): from 23 s (32 atoms, 98 k-points, light settings) to 2.1 min (32 atoms, 486 k-points) on 16 vCPUs, summing to 8.8 min.", "r²SCAN relaxation, 3 runs (spin-polarised): from 30 s (32 atoms, 80 k-points, 4 steps) to 6.4 min (32 atoms, 486 k-points, 4 steps) on 16 vCPUs, summing to 7.5 min.", "r²SCAN single point with band energies (32 atoms, 486 k-points, bands at 63 k-points, spin-polarised): 72 s on 16 vCPUs (AMD EPYC).", "r²SCAN single point with density of states (32 atoms, 36 k-points, 288-point k-mesh for the density of states, spin-polarised): 22 s on 16 vCPUs (AMD EPYC).", "r²SCAN+SOC single point with density of states (32 atoms, 36 k-points, 288-point k-mesh for the density of states): 91 s on 16 vCPUs (AMD EPYC).", "Together these used 5.2 vCPU-hours."]}}